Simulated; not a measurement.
{"formula": "NbNiGa", "space_group": "P-6m2", "property": "electric field gradients and quadrupole couplings", "method": {"name": "r²SCAN", "program": "our DFT code", "known_error": "In our tests on 74 crystals, none a known magnet or with a U, 83 quadrupole couplings lay typically 10% from the measured ones, but small ones can be far off, and in four salts with nearly degenerate d orbitals Fe's Mössbauer splittings were mostly 1.6 to 3 times too large."}, "notes": ["The gradients are for atoms at rest. Vzz is the tensor's principal value of largest size. A coupling is the size of eQVzz/h, for the isotope's tabulated quadrupole moment Q (Stone, IAEA, INDC(NDS)-0833, 2021).", "The gradient at Ni is less sure than the known error says. In our repeats of gradients over 0.3 × 10²¹ V/m² that passed our other checks, our DFT code's and VASP's sizes differed by over a quarter at 17 of 48 sites of Ni and 12 of 44 of Ir, against 4% of all others.", "The gradients are those of the magnetic state, whose order, uneven filling of the orbitals or slight distortion can give a site a gradient or an asymmetry that the structure's symmetry forbids. Where it makes a site's atoms differ, the largest is given. An NQR line leaves out the hyperfine field of that order, which would split it."], "caution": "Some of these results are doubtful; see the notes after them.", "values": {"sites": {"Nb": {"Vzz_1e21_V_per_m2": -15.2, "asymmetry": 0.0, "isotope": "93Nb", "quadrupole_coupling_size_MHz": 118, "highest_NQR_line_MHz": 19.7}, "Ni": {"Vzz_1e21_V_per_m2": 4.59, "asymmetry": 0.01, "isotope": "61Ni", "quadrupole_coupling_size_MHz": 18.0, "highest_NQR_line_MHz": 8.99}, "Ga": {"Vzz_1e21_V_per_m2": 8.02, "asymmetry": 0.0, "Vzz_axis": "along c", "isotope": "69Ga", "quadrupole_coupling_size_MHz": 33.1, "highest_NQR_line_MHz": 16.6}}}, "structure": {"cell": {"a": 4.153, "c": 2.86}, "sites": [["Nb", "1a", 0, 0, 0], ["Ni", "1d", "1/3", "2/3", 0.5], ["Ga", "1f", "2/3", "1/3", 0.5]], "relaxed_in": "r²SCAN", "starting_structure": "a calculated one from the Alexandria database"}, "ground_state": {"method": "r²SCAN", "program": "our DFT code", "energy_above_hull_meV_per_atom": 83, "magnetic_order": "antiferromagnetic", "kind_of_order_is_decided_in_this_method": false}, "notes_on_the_results": {"notes": ["By Löwdin's projections, Ga's p orbital along the axis of Vzz holds 0.75 electrons, and the two across it 0.93 each on average. These counts move charge from anions to cations, so they compare only between sites with like neighbours, and to about 0.03 electron. In our tests an imbalance of under 0.2 electron followed the gradient poorly.", "At Nb and Ni, a coarser mesh of k-points may change the gradient by up to a quarter, or by 0.04 × 10²¹ V/m² where it is small.", "The remaining notes are on the crystal's structure and ground state.", "The crystal lies 83 meV per atom above another structure of this formula, one from Alexandria in space group F-43m.", "The magnetic order is undecided, since the lowest states are too close to rank with confidence. DFT often gives a metal weak moments that the real one lacks, so this one's may not be real."]}, "run_times": {"this_property": ["Our DFT code, r²SCAN single point with electric field gradients, 2 runs (6 atoms, spin-polarised): 61 s (2,112 k-points) and 2.3 min (4,480 k-points) on 16 vCPUs (Intel Xeon).", "Our DFT code, r²SCAN single point (6 atoms, 2,944 k-points, spin-polarised): 1.9 min on 16 vCPUs (Intel Xeon).", "Together these used 83 vCPU-minutes."]}}